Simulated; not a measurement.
{"material": "amorphous SiO₂/largely crystalline HfO₂ with an oxide layer of 50% Ga and 50% Sc, at 3.6×10¹⁴ cations/cm²", "family": "thinner and thicker dipole layers between amorphous silica and largely crystalline hafnia", "design": {"dopant": "Sc", "codopant": "Ga", "share": 50, "cations": 4}, "added_cations_1e14_per_cm2": {"Ga": 1.81, "Sc": 1.81}, "method": "Learned potentials made this structure. NEP89 quenched the two films, and PET-MAD relaxed them, and then, with every mass set to 25 u, melted the middle of the stack at 5000 K, held it at 3200 K for 4.5 ps, cooled it to 1400 K in 9 ps and then to 100 K, and relaxed it. r²SCAN at 500 eV (PAW, Γ point, dipole correction) then relaxed it for up to 12 steps, towards 0.12 eV/Å. Atoms tagged 0 stayed where the potentials put them, and those tagged 2 moved as one body. The undoped stacks' and crystalline oxides' values were calculated beforehand in the DFT code, with the same PAW files. A threshold shift is the vacuum step of a blank, which is the same stack with a layer of HfO₂, less this stack's. The blank's layer has as many cations as this one. What HSE06 adds to the blank is taken from a blank with eight. No cell was tested for whether bonds still join the silica to the hafnia.", "check_against_measurements": "At this dose the method failed its check. With La, Al and Y, mean shifts from the blank were 0.165 V off, where predicting no shift gives 0.166, though the three came out in the measured order. From the stack with no layer, which wasn't the check's zero, they were 0.05 V off. The measured values were interpolated or scaled from other doses, and the other elements and quantities are unchecked at this one. No measured shift was compared for Ga. Measured with Sc alone, in other stacks: −0.05 V for a whole film of its oxide, with fixed charge taken out (Adachi et al., ECS Transactions 11(4), 157, 2007).", "limits": "There is no silicon channel, gate metal or fixed charge, and the layer was put at the interface by hand. The potentials have no explicit long-range electrostatics. PET-MAD's energies favour large dipoles more than r²SCAN's do, so it probably exaggerates differences between layers. The slab's free faces can set its gap. The melt's height is fixed by an assumed volume for each oxide, which the added thickness mostly repeats.", "note": "This is one small glass. Its step scatters from glass to glass by 0.6 to 1.2 V, depending on the layer, so only the mean of many is a prediction. A state's shares are as the DFT code divides it among the atoms, and another division would give other shares.", "zero_of_the_shifts": "The blank only adds HfO₂ to HfO₂, which should shift nothing, yet its vacuum step lies 0.21 ± 0.05 V from that of the stack with no layer, for an unknown cause. So the zero of these shifts is unsure by about that much, and those from the blank were mostly more negative than the measured ones. This layer's mean shift is negative from the blank and positive from the stack with no layer, so the calculation doesn't show which way it moves a threshold.", "threshold_shift_of_all_cells_V": {"mean": -0.055, "standard_error": 0.077, "cells": 127, "mean_from_the_stack_with_no_layer": 0.153}, "r2SCAN": {"vacuum_step_hafnia_less_silica_eV": -3.164, "slab_gap_eV": 2.293, "highest_filled_state_shares": {"O": 0.94, "Si": 0.04, "Hf": 0.0, "Sc": 0.02, "Ga": 0.0}, "lowest_empty_state_shares": {"O": 0.4, "Si": 0.0, "Hf": 0.6, "Sc": 0.0, "Ga": 0.0}, "threshold_shift_V": 2.505, "largest_force_left_eV_per_angstrom": 0.051, "dopants": {"Ga": {"effective_coordination_number": 3.59, "oxygen_bond_angstrom": 1.852, "share_of_its_oxygens_on_Si": 0.71, "share_of_its_oxygens_on_Hf": 0.43}, "Sc": {"effective_coordination_number": 3.81, "oxygen_bond_angstrom": 2.014, "share_of_its_oxygens_on_Si": 0.89, "share_of_its_oxygens_on_Hf": 0.11}}, "Si_O_Si_bridges": 40, "oxygens_on_one_Si": 16, "O_O_bonds": 0}, "structure_from_the_learned_potentials": {"cell_angstrom": [10.5, 10.5, 27.0], "elements": "O O Si O O Si O O O O Si Si O Si O O Si Si Si O Si O O O Si Si O O O O Si Si O O O O Si O O O O O Si O Si Si O Si O O O O Si O O O O O O O O Si O Si Si Si O O Si O O O O O Hf O O O O O O Hf Hf Hf Hf O Hf Hf O O O O O O O Hf O Hf O O O O O O Hf O Hf Hf O O Hf O Hf O O O O O Hf Hf Hf O O Hf O O O Hf O O O Hf Hf O O Hf O O O O Hf Hf O O O Sc O O O O O Ga Ga Sc", "tags": "1001110011011110011100101001010001101000000101000011000101100111111101012112212121111221111122222121122112221122212211111111222211122122121122221111111111", "positions_angstrom": [[2.262, 6.953, 9.911], [4.109, 6.675, 7.228], [1.584, 4.051, 7.752], [6.302, 9.167, 11.809], [5.729, 6.182, 11.294], [2.392, 5.381, 10.326], [2.352, 7.379, 5.475], [8.678, 5.124, 7.369], [4.725, 1.668, 9.95], [8.85, 3.893, 9.458], [1.629, 8.667, 6.196], [0.839, 6.026, 12.784], [8.598, 5.05, 15.681], [1.052, 7.761, 9.16], [8.808, 9.857, 12.188], [1.655, 8.47, 7.822], [7.398, 9.168, 8.285], [7.131, 5.615, 15.324], [7.819, 8.972, 11.172], [3.922, 3.072, 12.047], [3.836, 0.393, 6.054], [2.869, 3.189, 7.284], [4.056, 0.04, 12.72], [0.127, 3.354, 7.588], [4.718, 9.336, 11.704], [7.943, 5.652, 6.005], [7.91, 9.407, 5.185], [0.662, 9.098, 10.013], [6.96, 10.434, 7.365], [6.902, 9.236, 17.501], [5.672, 6.67, 7.648], [6.789, 10.482, 5.744], [5.194, 10.15, 5.504], [2.235, 0.744, 9.686], [4.794, 2.263, 14.475], [5.534, 3.272, 6.41], [1.033, 0.066, 10.49], [0.074, 8.82, 5.708], [6.182, 8.06, 8.344], [6.534, 6.389, 6.317], [7.602, 4.289, 5.132], [2.514, 9.981, 5.802], [3.943, 3.288, 6.054], [1.112, 10.337, 12.194], [9.007, 8.393, 5.911], [5.226, 0.948, 13.56], [3.984, 0.674, 7.659], [2.973, 6.073, 6.222], [8.116, 2.613, 7.035], [3.692, 1.853, 5.3], [0.764, 5.485, 14.336], [1.552, 4.387, 9.365], [9.042, 3.619, 7.883], [3.614, 4.779, 5.4], [7.008, 1.477, 5.099], [3.875, 4.891, 10.017], [8.846, 6.849, 5.358], [4.209, 9.657, 10.175], [10.331, 6.771, 9.059], [8.65, 8.45, 7.509], [5.913, 5.393, 8.616], [3.814, 0.528, 9.294], [9.936, 1.449, 13.531], [9.957, 0.489, 12.26], [5.2, 2.51, 11.25], [5.451, 5.083, 10.157], [10.03, 5.662, 11.974], [6.124, 3.691, 10.655], [7.038, 2.917, 5.869], [7.758, 9.756, 9.73], [1.665, 5.462, 6.974], [6.062, 1.571, 12.304], [0.48, 5.914, 21.894], [2.081, 5.296, 11.939], [2.113, 3.915, 17.763], [8.12, 7.655, 19.885], [5.4, 0.66, 20.08], [0.171, 4.036, 16.803], [8.165, 2.403, 21.84], [4.146, 7.922, 16.044], [0.475, 2.414, 21.899], [5.312, 9.71, 16.343], [2.749, 7.72, 17.706], [0.156, 5.992, 16.09], [4.625, 5.9, 16.1], [0.473, 9.417, 21.901], [6.872, 4.154, 21.467], [8.064, 7.645, 17.765], [9.336, 9.349, 18.226], [3.95, 2.416, 18.253], [6.45, 1.042, 16.816], [9.521, 0.549, 16.233], [8.12, 4.152, 19.882], [8.164, 9.4, 21.846], [5.399, 4.16, 20.077], [1.622, 7.665, 21.472], [0.15, 0.662, 20.083], [2.786, 0.623, 17.845], [2.87, 7.671, 19.885], [6.778, 3.449, 17.561], [1.296, 10.337, 15.039], [8.12, 0.652, 19.887], [5.399, 7.663, 20.079], [1.992, 2.816, 14.356], [5.226, 2.653, 16.544], [0.148, 7.664, 20.085], [4.284, 2.41, 20.366], [6.871, 7.655, 21.47], [4.096, 9.398, 18.22], [5.984, 4.443, 15.461], [1.62, 0.664, 21.475], [8.169, 5.899, 21.84], [9.536, 2.409, 20.369], [9.221, 2.271, 18.293], [5.723, 2.408, 21.894], [2.916, 9.416, 21.845], [6.512, 6.564, 14.175], [1.497, 1.981, 17.173], [8.601, 4.056, 17.69], [0.147, 9.304, 16.456], [0.621, 1.761, 15.136], [1.527, 9.496, 17.892], [3.96, 5.458, 14.075], [8.167, 0.576, 17.718], [2.871, 4.163, 19.881], [2.921, 5.915, 21.835], [2.918, 2.418, 21.843], [9.538, 5.909, 20.368], [8.196, 7.469, 10.924], [9.345, 7.705, 16.19], [4.151, 6.19, 18.088], [9.534, 9.412, 20.372], [6.869, 0.655, 21.472], [6.684, 6.497, 16.711], [5.727, 5.908, 21.891], [4.288, 5.911, 20.363], [9.209, 5.938, 18.242], [0.15, 4.159, 20.083], [1.6, 5.893, 17.681], [1.416, 7.724, 16.05], [1.625, 4.162, 21.47], [4.283, 9.412, 20.37], [5.722, 9.408, 21.898], [2.87, 0.669, 19.888], [5.851, 10.294, 14.511], [9.129, 5.784, 10.24], [3.56, 4.153, 16.419], [10.235, 1.035, 10.726], [1.19, 7.618, 13.0], [4.03, 8.085, 12.549], [3.975, 0.694, 16.297], [3.476, 3.636, 13.694], [5.061, 6.497, 12.924], [2.205, 9.105, 13.457]]}, "structure_after_r2SCAN": {"cell_angstrom": [10.5, 10.5, 27.0], "elements": "O O Si O O Si O O O O Si Si O Si O O Si Si Si O Si O O O Si Si O O O O Si Si O O O O Si O O O O O Si O Si Si O Si O O O O Si O O O O O O O O Si O Si Si Si O O Si O O O O O Hf O O O O O O Hf Hf Hf Hf O Hf Hf O O O O O O O Hf O Hf O O O O O O Hf O Hf Hf O O Hf O Hf O O O O O Hf Hf Hf O O Hf O O O Hf O O O Hf Hf O O Hf O O O O Hf Hf O O O Sc O O O O O Ga Ga Sc", "tags": "1001110011011110011100101001010001101000000101000011000101100111111101012112212121111221111122222121122112221122212211111111222211122122121122221111111111", "positions_angstrom": [[2.317, 6.905, 9.858], [4.109, 6.675, 7.228], [1.584, 4.051, 7.752], [6.279, 9.027, 11.707], [5.787, 6.08, 11.242], [2.443, 5.334, 10.262], [2.352, 7.379, 5.475], [8.678, 5.124, 7.369], [4.811, 1.505, 9.884], [8.829, 3.853, 9.455], [1.629, 8.667, 6.196], [0.886, 5.925, 12.665], [8.662, 4.762, 15.396], [1.085, 7.713, 9.135], [8.782, 9.788, 12.174], [1.655, 8.47, 7.822], [7.398, 9.168, 8.285], [7.18, 5.305, 15.094], [7.826, 8.902, 11.132], [3.97, 2.888, 11.924], [3.836, 0.393, 6.054], [2.869, 3.189, 7.284], [4.072, -0.12, 12.562], [0.127, 3.354, 7.588], [4.703, 9.157, 11.553], [7.943, 5.652, 6.005], [7.91, 9.407, 5.185], [0.706, 9.024, 10.032], [6.96, 10.434, 7.365], [6.981, 8.879, 17.168], [5.672, 6.67, 7.648], [6.789, 10.482, 5.744], [5.194, 10.15, 5.504], [2.25, 0.71, 9.693], [4.817, 1.987, 14.304], [5.534, 3.272, 6.41], [1.014, 0.025, 10.436], [0.074, 8.82, 5.708], [6.182, 8.06, 8.344], [6.534, 6.389, 6.317], [7.602, 4.289, 5.132], [2.514, 9.981, 5.802], [3.943, 3.288, 6.054], [1.068, 10.323, 12.144], [9.007, 8.393, 5.911], [5.288, 0.722, 13.369], [3.984, 0.674, 7.659], [2.973, 6.073, 6.222], [8.116, 2.613, 7.035], [3.692, 1.853, 5.3], [0.866, 5.25, 14.158], [1.558, 4.348, 9.359], [9.042, 3.619, 7.883], [3.614, 4.779, 5.4], [7.008, 1.477, 5.099], [3.908, 4.79, 9.985], [8.846, 6.849, 5.358], [4.162, 9.51, 10.055], [10.371, 6.721, 9.025], [8.65, 8.45, 7.509], [5.913, 5.393, 8.616], [3.808, 0.439, 9.254], [9.886, 1.423, 13.434], [9.91, 0.442, 12.176], [5.279, 2.372, 11.148], [5.482, 4.983, 10.112], [10.069, 5.574, 11.882], [6.165, 3.592, 10.591], [7.038, 2.917, 5.869], [7.779, 9.735, 9.728], [1.665, 5.462, 6.974], [6.149, 1.409, 12.173], [0.541, 5.561, 21.611], [2.157, 5.23, 11.869], [2.213, 3.58, 17.502], [8.182, 7.302, 19.602], [5.461, 0.307, 19.798], [0.213, 3.629, 16.432], [8.226, 2.05, 21.557], [4.186, 7.585, 15.815], [0.536, 2.061, 21.616], [5.358, 9.374, 16.052], [2.789, 7.393, 17.445], [0.189, 5.7, 15.873], [4.706, 5.589, 15.865], [0.534, 9.063, 21.618], [6.934, 3.801, 21.184], [8.132, 7.307, 17.485], [9.383, 9.026, 17.967], [4.018, 2.055, 17.98], [6.397, 0.676, 16.669], [9.5, 0.245, 15.989], [8.182, 3.799, 19.599], [8.226, 9.047, 21.563], [5.461, 3.806, 19.794], [1.684, 7.312, 21.189], [0.211, 0.309, 19.8], [2.835, 0.27, 17.554], [2.932, 7.318, 19.602], [6.893, 3.088, 17.242], [1.305, 10.151, 14.897], [8.182, 0.298, 19.604], [5.461, 7.31, 19.796], [2.017, 2.587, 14.224], [5.289, 2.336, 16.287], [0.209, 7.311, 19.802], [4.346, 2.057, 20.083], [6.932, 7.302, 21.187], [4.156, 9.058, 17.961], [6.054, 4.119, 15.181], [1.682, 0.311, 21.192], [8.231, 5.546, 21.557], [9.597, 2.056, 20.086], [9.28, 1.925, 18.028], [5.785, 2.055, 21.611], [2.977, 9.063, 21.562], [6.442, 6.352, 14.096], [1.541, 1.674, 17.026], [8.692, 3.71, 17.4], [0.182, 9.025, 16.2], [0.585, 1.651, 15.027], [1.565, 9.176, 17.659], [3.959, 5.237, 13.926], [8.178, 0.238, 17.457], [2.932, 3.809, 19.598], [2.982, 5.562, 21.552], [2.979, 2.064, 21.56], [9.599, 5.555, 20.085], [8.224, 7.408, 10.891], [9.38, 7.407, 15.916], [4.179, 5.831, 17.855], [9.595, 9.058, 20.089], [6.93, 0.302, 21.189], [6.762, 6.097, 16.552], [5.788, 5.555, 21.608], [4.349, 5.558, 20.08], [9.317, 5.594, 17.953], [0.211, 3.806, 19.8], [1.637, 5.521, 17.424], [1.438, 7.423, 15.87], [1.686, 3.809, 21.187], [4.344, 9.059, 20.087], [5.784, 9.054, 21.615], [2.932, 0.316, 19.605], [5.94, 10.05, 14.282], [9.135, 5.737, 10.166], [3.655, 3.822, 16.174], [10.187, 0.961, 10.636], [1.186, 7.514, 12.953], [4.002, 7.932, 12.424], [3.962, 0.289, 15.974], [3.446, 3.444, 13.525], [5.006, 6.355, 12.806], [2.202, 9.044, 13.29]]}, "run_times": ["melt and quench of 2 cells with the learned potential PET-MAD, 64 runs (154 atoms): 1,962 to 5,348 s each on 4 vCPUs (AMD EPYC, Intel Xeon).", "r²SCAN relaxation, 128 runs (154 atoms): 89 to 797 s each on 16 vCPUs (AMD EPYC, Intel Xeon).", "HSE06 single point, 4 runs (154 atoms): 390 to 873 s each on 16 vCPUs (AMD EPYC, Intel Xeon)."]}